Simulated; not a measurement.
{"formula": "Sr2Ir2Ge2B", "space_group": "C2/m", "property": "relaxed structure and formation energy", "method": {"name": "r²SCAN", "program": "our DFT code", "known_error": "On alloys and other crystals with few anions or none in our tests, it missed measured formation enthalpies by 0.05 eV per atom and volumes by 1.5% on average. Its competing phases and elements may have used any of our builds. Put on one zero, their energies agreed within 0.13 meV per atom in nine of ten, but about one magnetic run in fifty ended in another state."}, "notes": ["A learned potential took the relaxation's first steps, and DFT finished it. No distortion of lower symmetry was looked for, except any that an order of spins or orbitals brings, so the crystal may be unstable against one.", "The values with spin–orbit coupling rest on a further run, with no atom moved. All the others leave it out. In our tests on six compounds, our DFT code and VASP differed by 0.01 eV per atom on average in the coupling's effect on the formation energy.", "The hull is built from a list of measured and predicted phases of these elements, in the same method. Most of those were relaxed by a learned potential and then loosely by DFT, which in a few left the potential's cell as it was.", "In our tests the cohesive energies of 22 transition metals missed by 0.4 eV per atom on average, and a compound carries its elements' errors in proportion.", "The states at the Fermi level are averaged over about 0.1 eV.", "Our list of phases has no other structure of this formula, so none was compared."], "values": {"formation_energy_eV_per_atom": -0.749, "energy_above_hull_meV_per_atom": 0, "cohesive_energy_eV_per_atom": 5.29, "band_gap_eV": 0.0, "states_at_fermi_level_per_eV_per_atom": 0.29, "unenhanced_sommerfeld_coefficient_mJ_per_K2_per_mol_of_atoms": 0.69, "density_g_per_cm3": 8.1, "volume_Å3_per_atom": 20.97, "magnetic_order": "none", "formation_energy_with_spin_orbit_eV_per_atom": -0.738, "band_gap_with_spin_orbit_eV": 0.0, "states_at_fermi_level_with_spin_orbit_per_eV_per_atom": 0.29, "dimensions_of_bonding": 3, "is_polar": false, "nearest_neighbours_Å": {"Ir–B": 1.93, "Ir–Ge": 2.46, "Sr–B": 2.9}, "neighbours": {"Sr": "2 B at 2.90 Å (95° apart), 5 Ge (1 at 3.20, 2 at 3.38 and 2 at 3.39 Å) and 6 Ir at 3.36 to 3.62 Å [1 more Ge at 3.80 Å]", "Ir": "1 B at 1.93 Å, 3 Ge (1 at 2.46 and 2 at 2.47 Å), 2 Ir at 3.11 Å and 6 Sr at 3.36 to 3.62 Å", "Ge": "3 Ir (1 at 2.46 and 2 at 2.47 Å) and 5 Sr (1 at 3.20, 2 at 3.38 and 2 at 3.39 Å) [1 more Sr at 3.80 Å]", "B": "2 Ir at 1.93 Å (180° apart) and 4 Sr at 2.90 Å [BIr₂Sr₄ octahedron, uneven bonds, angles 85 to 95°]"}, "shortest_distances_of_other_pairs_Å": {"Ge–Ge": 3.49, "Sr–Sr": 3.89}, "lowest_mixture_of_other_formulas": [{"formula": "SrIr2B2", "space_group": "Fddd", "share_of_atoms": 0.357, "formation_energy_eV_per_atom": -0.728, "structure_is_from": "the Materials Project"}, {"formula": "SrIr2Ge2", "space_group": "I4/mmm", "share_of_atoms": 0.357, "formation_energy_eV_per_atom": -0.721, "structure_is_from": "the Materials Project"}, {"formula": "SrGe", "space_group": "Cmcm", "share_of_atoms": 0.286, "formation_energy_eV_per_atom": -0.721, "structure_is_from": "the Materials Project"}], "energy_above_that_mixture_meV_per_atom": -25}, "structure": {"cell": {"a": 11.587, "b": 4.296, "c": 7.464, "beta": 127.78}, "sites": [["Sr", "4i", 0.4384, 0, 0.6908], ["Ir", "4i", 0.1933, 0, 0.0799], ["Ge", "4i", 0.1831, 0, 0.7402], ["B", "2a", 0, 0, 0]], "relaxed_in": "r²SCAN", "before_relaxation": {"source": "a calculated one from the Alexandria database", "space_group": "C2/m", "cell": {"a": 11.671, "b": 4.341, "c": 7.498, "beta": 128.43}, "sites": [["Sr", "4i", 0.4379, 0, 0.6931], ["Ir", "4i", 0.1951, 0, 0.0835], ["Ge", "4i", 0.1781, 0, 0.7351], ["B", "2a", 0, 0, 0]]}}, "notes_on_the_results": {"notes": ["The formation energy is relative to fcc Sr (ferromagnetic in r²SCAN, unlike the real metal; the moments lower that metal by about 8 meV per Sr atom), fcc Ir, diamond Ge and α-rhombohedral B.", "The relaxed crystal is itself among the listed phases, one from Alexandria.", "No moments survive from a start with parallel spins."]}, "run_times": {"relaxation_and_ground_state": ["The learned potential PET-MAD, first guess at the structure, which DFT may not use (7 atoms): 12 s on 4 vCPUs (Intel Xeon).", "Our DFT code, r²SCAN single point, 3 runs (7 atoms): from 9 s (240 k-points, light settings) to 18 s (240 k-points, spin-polarised, light settings) on 4 vCPUs (AMD EPYC), summing to 39 s.", "Our DFT code, r²SCAN single point (7 atoms, 672 k-points): 8 s on 16 vCPUs (AMD EPYC).", "Our DFT code, r²SCAN relaxation (7 atoms, 288 k-points, 5 steps): 9 s on 16 vCPUs (AMD EPYC).", "Our DFT code, r²SCAN single point with band energies (7 atoms, 360 k-points, bands at 418 k-points): 11 s on 16 vCPUs (AMD EPYC).", "Our DFT code, r²SCAN single point with density of states (7 atoms, 144 k-points, 1,152-point k-mesh for the density of states): 6 s on 16 vCPUs (AMD EPYC).", "Our DFT code, r²SCAN+SOC single point with density of states (7 atoms, 144 k-points, 1,152-point k-mesh for the density of states): 19 s on 16 vCPUs (AMD EPYC).", "Together these used 18 vCPU-minutes."]}}